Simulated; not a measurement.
{"formula": "Sr6CaHf(BO3)6", "space_group": "R-3", "property": "dielectric response", "method": {"name": "r²SCAN perturbation theory, at 0 K", "program": "dft", "known_error": "In our tests against measurements, in r²SCAN, electronic permittivities under 5, in transition metals' compounds, were typically 10% off (4 crystals), and static ones under 20 were 4% off (85, mostly measured at room temperature)."}, "notes": ["The indices and the reflectance, at normal incidence, hold well below the gap and above the vibrations, and the polarisability is by Clausius and Mossotti's relation. A single permittivity is a mean over directions, and the single index and the reflectance follow from the mean electronic permittivity. The principal indices are listed lowest first, and the birefringence is their spread.", "Tensors have x along a and y in the plane of a and b, and a Born tensor is that of the atom at its site's listed position, with a row for each direction of the field. An element's sites are numbered in the structure's order.", "The listed frequencies are harmonic, at Γ and transverse, with each degenerate set given once. Stability away from Γ wasn't calculated.", "The values leave out spin–orbit coupling.", "The remaining notes are on the crystal's structure and ground state.", "The gap in r²SCAN is typically 20 to 30% too narrow, by our tests."], "values": {"static_permittivity": 11.7, "electronic_permittivity": 3.04, "ionic_permittivity": 8.62, "refractive_index": 1.74, "principal_refractive_indices": [1.735, 1.735, 1.757], "birefringence": 0.022, "reflectance_below_the_gap": 0.073, "electronic_polarisability_Å3_per_formula_unit": 39.2, "static_permittivity_tensor": [[11.7, 0, 0], [0, 11.7, 0], [0, 0, 11.5]], "electronic_permittivity_tensor": [[3.01, 0, 0], [0, 3.01, 0], [0, 0, 3.09]], "born_charges_e": [{"site": "Sr", "mean": 2.49, "tensor": [[2.54, 0.22, 0.09], [0.17, 2.53, 0.03], [0.14, -0.06, 2.4]]}, {"site": "Ca", "mean": 2.4, "tensor": [[2.23, -0.1, 0], [0.1, 2.23, 0], [0, 0, 2.73]]}, {"site": "Hf", "mean": 4.97, "tensor": [[4.96, 0.02, 0], [-0.02, 4.96, 0], [0, 0, 4.98]]}, {"site": "B", "mean": 2.1, "tensor": [[2.27, -0.8, -0.14], [-0.8, 1.38, -0.82], [-0.21, -0.57, 2.66]]}, {"site": "O1", "mean": -1.89, "tensor": [[-2.14, 0.42, -0.25], [0.56, -1.83, 0.32], [-0.3, 0.27, -1.7]]}, {"site": "O2", "mean": -1.85, "tensor": [[-1.85, -0.15, -0.1], [-0.26, -1.75, -0.3], [-0.22, -0.26, -1.96]]}, {"site": "O3", "mean": -2.08, "tensor": [[-1.5, 0.26, -0.17], [0.25, -2.05, 0.89], [-0.22, 1.0, -2.69]]}], "infrared_active_frequencies_cm-1": [83, 86, 108, 115, 133, 134, 170, 174, 184, 196, 203, 212, 232, 247, 265, 268, 305, 324, 340, 342, 575, 576, 615, 630, 737, 744, 928, 937, 1162, 1202, 1320, 1350], "permittivity_that_each_adds": [0.08, 0.85, 1.17, 1.03, 0.02, 0.13, 0.77, 0.0, 1.41, 0.05, 0.31, 0.31, 0.39, 0.1, 0.46, 0.2, 0.06, 0.04, 0.31, 0.34, 0.01, 0.03, 0.0, 0.01, 0.09, 0.0, 0.03, 0.01, 0.21, 0.05, 0.16, 0.0], "other_optical_frequencies_cm-1": [84, 97, 98, 129, 137, 147, 158, 176, 178, 197, 233, 235, 261, 269, 294, 336, 356, 375, 576, 580, 628, 639, 755, 760, 942, 965, 1169, 1278, 1333, 1336], "highest_polar_longitudinal_frequency_cm-1": 1379}, "structure": {"cell": {"a": 12.291, "c": 9.325}, "sites": [["Sr", "18f", 0.0362, 0.4666, 0.3128], ["Ca", "3a", 0, 0, 0], ["Hf", "3b", 0, 0, 0.5], ["B", "18f", 0.0597, 0.1961, 0.2376], ["O", "18f", 0.0068, 0.2641, 0.1906], ["O", "18f", 0.0345, 0.8669, 0.1538], ["O", "18f", 0.0437, 0.1587, 0.3825]], "relaxed_in": "r²SCAN", "starting_structure": "a calculated one from the Materials Cloud three-dimensional crystals database, as copied in the data set Massive Atomic Diversity"}, "ground_state": {"method": "r²SCAN", "program": "dft", "energy_above_hull_meV_per_atom": 0, "magnetic_order": "none"}, "notes_on_the_results": {"notes": ["Of the 8.62 that the ions add to the mean permittivity, 1.41 comes from the vibration at 184 cm⁻¹ (kinetic energy 58% O and 21% Ca), 1.17 from that at 108 cm⁻¹ (41% O, 38% Sr and 10% Hf) and 1.03 from that at 115 cm⁻¹ (65% Sr and 20% O). The lowest vibration that adds 0.1 or more is at 86 cm⁻¹ (79% Sr and 13% Hf), and adds 0.85. The polar vibrations' mean frequency, weighted by what each adds and taken over inverse squares, is 144 cm⁻¹.", "The lowest optical vibration's kinetic energy is 80% Sr and 18% O, and the highest one's 73% B and 27% O.", "The structure's symmetry forbids piezoelectricity."]}, "run_times": {"this_property": ["r²SCAN DFPT Γ-point phonons, permittivity and Born charges with their ground state (32 atoms, 3×3×3 k-mesh, further k-points of its own for the field's response): 65 s on 16 vCPUs (AMD EPYC)."]}}